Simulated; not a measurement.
{"formula": "LiGaS2", "space_group": "Pna2_1", "property": "the gap, split-off energies, and Rashba and valley splittings of an insulator", "method": {"name": "a study of the band edges with spin–orbit coupling, starting from the crystal as relaxed in r²SCAN", "program": "dft", "settings": {"functional": "r2SCAN"}, "run_in": "r²SCAN with spin–orbit coupling", "as_run": ["The DFT code calculated the crystal again in r²SCAN with spin–orbit coupling, self-consistently and with no atom moved."], "in_general": "The DFT code finds the band edges self-consistently with spin–orbit coupling, on the ground state's structure. A Rashba or other linear coefficient is half the slope at which the spins' branches part, from where time reversal joins them. In r²SCAN, split-off energies lie typically 5% under the measurements in Carrier and Wei (arXiv:cond-mat/0403409). One giant Rashba splitting matches Sakano's photoemission (arXiv:1205.3005). The gaps are too narrow. The DFT code gives the levels and spins. Our own scripts take their differences and slopes, and take the crystal field out of a split-off energy by Hopfield's model."}, "notes": ["The DFT code calculated the crystal again in r²SCAN with spin–orbit coupling, self-consistently and with no atom moved."], "values": {"band_gap_with_spin–orbit_coupling_in_r²SCAN_in_eV": 3.64, "split-off_energy_of_the_valence_edge_in_r²SCAN_in_eV": null, "spin_splitting_at_the_valence_edge_in_r²SCAN_in_meV": 0, "linear_coefficient_of_the_valence_edge's_spin_splitting_in_r²SCAN_in_eV_Å": 0.05, "share_of_Rashba's_pattern_in_the_valence_edge's_spins_in_r²SCAN_in_%": 41, "share_of_the_valence_edge's_spins_on_one_axis_in_r²SCAN_in_%": 99, "overall_share_of_the_valence_edge's_spins_on_one_axis_in_r²SCAN_in_%": 99, "split-off_energy_of_the_conduction_edge_in_r²SCAN_in_eV": null, "spin_splitting_at_the_conduction_edge_in_r²SCAN_in_meV": 0, "linear_coefficient_of_the_conduction_edge's_spin_splitting_in_r²SCAN_in_eV_Å": 0.0, "share_of_Rashba's_pattern_in_the_conduction_edge's_spins_in_r²SCAN_in_%": 0, "share_of_the_conduction_edge's_spins_on_one_axis_in_r²SCAN_in_%": null, "overall_share_of_the_conduction_edge's_spins_on_one_axis_in_r²SCAN_in_%": null, "valley_splitting_of_the_valence_edge_in_r²SCAN_in_meV": 0}, "structure": {"cell": {"a": 6.532, "b": 7.87, "c": 6.244}, "sites": [["Li", "4a", 0.0854, 0.1224, 0], ["Ga", "4a", 0.0734, 0.626, 0.0037], ["S", "4a", 0.0663, 0.6163, 0.3699], ["S", "4a", 0.0944, 0.1363, 0.3892]], "relaxed_in": "r²SCAN", "starting_structure": "a measured one from the Crystallography Open Database"}, "notes_on_the_results": {"notes": ["Band gap with the coupling: 3.64 eV, direct, at Γ, against 3.66 eV without it.", "Without the coupling, the valence edge at Γ has three levels within 186 meV. With it, the second pair of levels there lies 84 meV lower than the first, and the third 210 meV lower. The closest fit to one threefold level has a split-off energy of 84 meV. That doesn't count as a value, since unrelated levels can fit an energy so far under their spread by chance.", "Without the coupling, the conduction edge isn't a threefold level that lies clear of the other bands, so it gets no split-off energy.", "Spins at the valence edge: the band's two branches lie within 1 meV of each other. Near Γ they part by 2αk, with a linear coefficient α of 0.05 eV Å along [1 0 0] and next to nothing across it. The spins keep mostly to one axis, along [0 1 0]. Their component along it makes up 99% of their squared length, with each direction of k weighted by its splitting squared. By the same measure, Rashba's pattern makes up 41%.", "Spins at the conduction edge: the band's two branches lie within 1 meV of each other. Near Γ they have no splitting that is linear in k, or one with a coefficient under 0.05 eV Å."]}, "run_times": {"this_calculation": ["r²SCAN+SOC single point with band energies (16 atoms, 36 k-points, with a search for the band edges over many further k-points): 49 s on 16 vCPUs (AMD EPYC)."]}}